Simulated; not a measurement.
{"formula": "FeInVF6", "space_group": "C2", "property": "magnetic ordering temperature, exchange couplings and magnons", "method": {"name": "r²SCAN+U (U = 2.5 eV on Fe and 1 eV on V) fit to collinear orders' energies, with a classical Monte Carlo", "program": "Our DFT code and UppASD 6.0.2", "known_error": "On oxides and fluorides with a U it was mostly too low, and came within a quarter of the measured ordering temperature for 7 of 9 in our first test but only 1 of 11 in a second, where it gave 0.1 to 2 times the measured one, and it was far too high for a ferromagnetic iodide."}, "notes": ["The couplings are from the energies of collinear orders, with the relaxed crystal held. 16 runs were made, in cells of up to 18 atoms. The k-meshes have 30 to 60 points.", "The Curie–Weiss temperature is much rougher than an ordering temperature, and can have the wrong sign where couplings compete.", "A coupling's neighbours are the number of such pairs that an atom of its first site has, on average.", "With a U the couplings and magnons may still be too strong. Classical spins order too low, which can hide that in the temperature.", "The remaining notes are on the crystal's structure and ground state.", "In our tests on five chlorides and bromides, the gap in r²SCAN with a U was up to 1.5 eV too narrow. We have tested no fluoride, whose gap may be several eV too narrow.", "r²SCAN+U can choose the wrong magnetic order, or give one to a crystal that really has none."], "caution": "Some of these results are doubtful; see the notes after them.", "values": {"neel_temperature_K": 5.1, "mean_field_temperature_K": 16, "curie_weiss_temperature_K": 6.5, "model_keeps_the_order": true, "magnon_bandwidth_meV": 5.3, "fastest_magnon_speed_km_per_s": 0.47, "mean_spins_with_what_they_induce_μB": {"Fe": 4.0, "V": 2.0}, "chief_couplings": [{"pair": "Fe–V", "distance_Å": 3.13, "neighbours": 1, "spins": "opposed", "J_meV": -1.06}, {"pair": "Fe–V", "distance_Å": 3.14, "neighbours": 2, "spins": "parallel", "J_meV": 1.54}, {"pair": "V–V", "distance_Å": 5.36, "neighbours": 2, "spins": "parallel", "J_meV": 0.03}, {"pair": "V–V", "distance_Å": 5.47, "neighbours": 4, "spins": "opposed", "J_meV": 0.05}]}, "structure": {"cell": {"a": 5.362, "b": 9.539, "c": 5.838, "beta": 90.71}, "sites": [["Fe", "2a", 0, 0, 0], ["In", "2b", 0, 0.3372, 0.5], ["V", "2a", 0, 0.6722, 0], ["F", "4c", 0.1288, 0.825, 0.8159], ["F", "4c", 0.1807, 0.5278, 0.8192], ["F", "4c", 0.2087, 0.1491, 0.8087]], "relaxed_in": "r²SCAN+U (U = 2.5 eV on Fe and 1 eV on V)", "starting_structure": "a calculated one from the Alexandria database"}, "ground_state": {"method": "r²SCAN+U", "program": "our DFT code", "energy_above_hull_meV_per_atom": 59, "magnetic_order": "antiferromagnetic"}, "repeats": [{"of": "a fit to the energies of spin orders", "report": ["Exchange couplings from the energies of collinear orders, by VASP with r²SCAN+U, with the relaxed crystal held. 16 runs were made, in cells of up to 18 atoms. The k-meshes have 16 to 36 points.", "They are fitted to E = −Σ J e·e over pairs of unit vectors, so a positive J favours parallel spins. There are 7 couplings, out to 5.8 Å, which take in those of longer bonds. Of those, 3 are too small to tell from none, and taken as none. The fit misses the energies by 0.01 meV per spin, over a range of 3.3. The spins are Fe 4.0 and V 2.0 μB, by the orders' net moments.", "The chief couplings in meV, each with the first atom's number of such neighbours and how their spins lie: Fe–V −0.98 (1 at 3.13 Å, opposed), +1.18 (2 at 3.14 Å, parallel); V–V +0.03 (2 at 5.36 Å, parallel), +0.04 (4 at 5.47 Å, opposed).", "All of one atom's couplings add up to: Fe +3.33, V +3.23 meV. In such a sum each counts as positive where it favours this order. In the model, parallel spins lie 0.89 meV per spin above this order, with the structure held. A ground state's lead needn't agree, since there parallel spins relax a structure of their own.", "In the model this order is stable against every small turn, so no spiral, canting or other order lies lower.", "In a classical Monte Carlo (UppASD) it orders at 4.2 K, against 13 K in mean field. In one direction its order has next to no stiffness, since its layers are hardly coupled or since couplings cancel, and a lone layer of such spins never quite orders. So the Monte Carlo's figure is only an estimate: the temperature at which the order spreads across the finite sample that was simulated, or across one of its layers. The real temperature would depend on the anisotropy, which is left out. The Curie–Weiss temperature is +4.4 K.", "Magnons, by UppASD's linear spin-wave theory without anisotropy: their band is 4.2 meV wide, and long waves travel at 0.39 km/s in the fastest direction. Their speed in the slowest couldn't be settled."], "run_times": {"this_calculation": ["UppASD, classical Heisenberg Monte Carlo temperature scan with the model's ground state and spin waves (4 spins and 12 couplings per cell, supercells of some thousands of spins): 20 s on 16 vCPUs (Intel Xeon)."]}}], "notes_on_the_results": {"notes": ["They are fitted to E = −Σ J e·e over pairs of unit vectors, so a positive J favours parallel spins. There are 7 couplings, out to 5.8 Å, which take in those of longer bonds. Of the couplings, 3 are too small to tell from none, and taken as none. The fit misses the energies by 0.01 meV per spin, where those energies span 4.2 meV per spin.", "All of one atom's couplings add up to: Fe +4.15, V +4.01 meV. In such a sum each counts as positive where it favours this order. In the model, parallel spins lie 0.96 meV per spin above this order, with the structure held.", "In the model this order is stable against every small turn, so no spiral, canting or other order lies lower.", "In one direction its order has next to no stiffness, since its layers or chains are hardly coupled or since couplings cancel, and a lone layer or chain of such spins never quite orders. So the Monte Carlo's figure is only an estimate: the temperature at which the order spreads across the finite sample that was simulated, or across one of its layers. Whether and where the real crystal orders would depend on its anisotropy and on quantum fluctuations, which are left out.", "The magnons are from linear spin-wave theory without anisotropy. The long waves' speed in the slowest direction couldn't be settled.", "With the same couplings, quantum spins that all had one S would have mean-field and Curie–Weiss temperatures (S + 1)/S times as large as these classical ones. But the model's moments differ in size, and if the real spins do too, no such factor holds."]}, "run_times": {"this_property": ["Our DFT code, r²SCAN+U single point, 11 runs (spin-polarised): from 17 s to 41 s (both of those: 18 atoms, 36 k-points) on 4 vCPUs (AMD EPYC), summing to 4.9 min.", "Our DFT code, r²SCAN+U single point, 5 runs (18 atoms, spin-polarised): from 19 s to 24 s (both of those: 45 k-points) on 16 vCPUs (AMD EPYC), summing to 1.7 min.", "UppASD, classical Heisenberg Monte Carlo temperature scan with the model's ground state and spin waves (4 spins and 12 couplings per cell, supercells of some thousands of spins): 35 s on 16 vCPUs (AMD EPYC).", "Together these used 56 vCPU-minutes."]}}